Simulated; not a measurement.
{"film": "Ir", "face": "Ir(211)", "precursor": "Ir(CH2CHCH2)3", "co_reactants": ["H2O"], "about": "A calculated cycle of thermal atomic layer deposition (ALD), in growth on one face of the film itself, so it says nothing of nucleation on another material. Its values are calculated, and use a measurement only where they say so. The precursor and the process may never have been tried, and volatility wasn't calculated. * marks an adsorbed species, (g) a gas and (s) a solid. Formulas show which atoms are joined, and no multiple bonds.", "caveat": "In rev-vdW-DF2's tests of this slab with Cl, CO and an adatom, a finer k-mesh than the energies' moved an energy of adsorption by up to 0.008 eV (0.4%), a wider cell (where the site was the same) by 0.009 eV (0.5%), and more held layers by 0.02 eV (1.2%), where the percentages are of those energies' mean size.", "series": ["Thermal ALD on Ir(211) with H2O, in which the metal's precursor changes", "Thermal ALD on Ir(211) from Ir(CH2CHCH2)3, in which the co-reactant changes", "Thermal ALD from Ir(CH2CHCH2)3 and H2O, in which the film or its face changes"], "conditions": "Ir(CH2CHCH2)3 at 10 Pa for 2 s, then H2O at 100 Pa for 10 s, each followed by 5 s in vacuum.", "method": {"slab": "The slab was cut from the crystal at rev-vdW-DF2's lattice (a = 3.859 Å), and is 8.5 Å thick, with its lowest 50% of atoms held. It has (111) terraces three atoms wide, between (100) steps.", "dft": "Plane-wave PAW DFT in our DFT code. Each adsorbed fragment and each step was calculated alone on a slab about 11 to 14 Å wide. Learned potentials proposed poses and paths, and rev-vdW-DF2 gave the structures and the adsorbates' harmonic vibrations. r²SCAN+rVV10, optB88-vdW and RPBE are single points on those. optB88-vdW is close kin to rev-vdW-DF2, so their agreement shows little. RPBE has no dispersion, and can leave a molecule unbound on those structures, which acts as a false barrier to its landing, so its kinetics means little for bulky precursors.", "network": "The steps were listed by rule: the loss of each ligand, the scissions of small fragments, chosen transfers of H and of ligands, and the ways to volatile products. A step outside that list may be faster. A metal complex or silane that any of our cycles doses is taken only in the pose in which it lands, even where a step makes it on the face. Some have a form that is lower by 0.2 to about 2 eV, so such a step can be far too slow. A larger ligand breaks down only by the one or two routes that a rough search with the learned potential PET-MAD found easiest, and takes H in one order. That choice matters: for one Ru precursor, adding other cycles' carbon fragments cut the growth 7 to 600 times, and the precursor's own deposition thousands of times.", "rates": "Harmonic transition-state theory, on the adsorbates' own modes less a saddle's lowest, with those under 50 cm⁻¹ raised to that, and ideal gases with their full entropy. There's no tunnelling, and equivalent paths count once. Diffusion and a molecule's landing in its adsorbed state are assumed to have no barrier. An atom joins or leaves a solid, with no barrier, as a bare adatom. On a flat face a lone one usually lies well above the solid, so the last ligand may leave more easily at a real step or island. A metal atom can also do so with one of the face's O, as at a kink, and in a further run with one halogen. Either can give etching, which may or may not be real. Where DFT's layers of a compound film's own elements, or of Al or Zn, gather into islands, atoms also pass straight between those and the solids, which can speed etching as well as growth, though a step's values are a lone adatom's. Other atoms first have to leave theirs.", "simulation": "Our own mean-field rate equations, with 15 sites a nm² and nothing fitted to measurements, ran from the clean face for up to 100 cycles. Residues can go on building up for thousands, so even a growth that isn't marked as still changing may later fall, or stop. By-products never return, one with a metal, Si or B but no C or H leaves no faster than its vapour pressure in that functional allows (where it isn't also a reactant, and the calculated solids and 100 Pa of O2 can make it up; RPBE's is often many powers of ten above the others', and can give false etching), and the face keeps its structure. In a cycle, residues stay on top and block the face, and a solid that their chemical potentials favour is only noted. The precursor was also run by itself, on the steps that all its cycles on this face share, and once more with its metal's carbides, nitrides, oxides and phosphides free to grow and one atomic layer of the film within reach. Any carbon of its own can also become graphite, with no barrier, in a third such run, and in no other. In those three its own O, and its N except on a nitride, are crowded as its other fragments are. No other solid has a surface of its own, so the model can miss the growth of an oxide that ends a real window. The cycles ended sooner only where they repeated exactly, or were very slow to integrate. Any others are marked as still changing if their deposit varied by over 5% plus 0.005 atoms a nm² in the last 30, unless they swing. A swing's mean can depend on the time steps. Bare foreign adatoms that are under 1e-20 a site name no solid, unless the face also holds islands of them, or bare carbon chains.", "crowding": "A fragment's binding weakens as in DFT's layers of it, or of one with the same two or more atoms other than H, and steeply beyond the densest, which a small cell can make too sharp for a large ligand. Any other, and NH3, is raised by the layer's spreading pressure times its van der Waals footprint, and if it's volatile by at most its binding. Any attraction in DFT's layers is left out, unless single atoms gather into islands. A gas with a calculated vapour pressure counts as volatile above 1e-4 Pa, a sharp switch that can itself start or stop the growth. Only this cycle's own layers lend their curves, so another cycle on this face may crowd the same fragment differently. A molecule that may lie on top of the layer takes almost no room, so one that evaporates slowly can pile up past a layer. A metal complex's saddle is raised as its reactants are, and any other by the mean of its two sides. There are no hydrogen bonds between unlike species, so NH3 and H2O are hindered too much. In 5678 of our rev-vdW-DF2 calculations of a fragment or a saddle in a layer of another, made after this rule was chosen, the mean rise was 0.52 eV, and 0.80 eV by this rule, whose mean error was 0.50 eV (77% of the rises' mean size). 40% of those layers were of O, CO, Cl or F, and 75% on pure metals. A full layer can jam, since a step's products need their whole size in it, which can give a false lack of growth. Growth can be very sensitive to those sizes: making one residue 7% smaller cut one cycle's a hundredfold, and giving fragments that differ only in H their own sizes, in place of one, moved some onsets by over 200 K, in several functionals alike. The model also assumes that H crowds only H, that bare metal atoms crowd only each other, that a co-reactant's own O, N, halogen, Si, B, Al or Zn species crowd only each other (but for O beside a halide or oxide precursor), and that all the rest crowd each other. In DFT's layers those groups do crowd each other. The assumption stands in for a real layer's defects and for reactions on top of it, so the groups' amounts can add up to more than a real face holds. One further run has a single group. Where a layer was calculated in two cells, and its lone fragment binds more strongly in the wider one than in the narrower, that gain is left out, as is any smaller repulsion."}, "checks_against_measurements": ["This model missed our pass mark against published processes (70% of each outcome right, and temperatures within 50 K, better than guessing their median and 75% in order). So did an earlier version, whose cases guided its changes. It ran at its own doses, on flat faces, and is fitted to no case, but wasn't built blind to any. Growth counted, self-limited or not, at any temperature that the paper tried, unless one foreign solid stayed favoured. The figures are rev-vdW-DF2's. Its new cases are too few for a pass. Of 6 processes that grew the metal, it grew it in 3, but all of those are just old cases with one more dose. In 6 that grew an oxide or a nitride, it grew no metal, but nothing else either. For 7 precursors, its temperatures of decomposition were a mean 219 K from the published ones (42% of the absolute temperature; +162 K with its sign), or 120 K (23%; +40 K) if their carbon can become graphite, against 85 K for guessing their median. Many of the published ones are only upper bounds, and one is disputed. On the old cases, which are no test of the changes, it grew the metal in 19 of the 24 that did (RPBE in 4, and rev-vdW-DF2 in 2 if every adsorbate crowds every other), and wrongly in 3 of the 11 that didn't. It was off by 78 K (16%; +58 K) in 18 lowest reported temperatures of growth, against 47 K for guessing, and by 267 K (50%; +255 K) in 8 of decomposition, or 126 K (24%; +37 K) with graphite, against 86 K. Temperatures outside 50 to 650 °C count as those ends, and without graphite 9 of the 15 precursors didn't decompose below 650 °C. Most of the processes that grew the metal burn the ligands of Ru, Rh or Ir, and none confirms the model's growth from a chloride, or of a silicide or an aluminide.", "Against the tabulated enthalpies of 26 whole reactions of 12 precursors (halides, carbonyls and RuO₄), for each molecule of precursor, the mean absolute error was 1.57 eV (47% of the mean size) in rev-vdW-DF2, 1.59 (47%) in r²SCAN+rVV10, 1.94 (57%) in optB88-vdW and 1.76 (52%) in RPBE. Every one was too far uphill in every method, so the methods' spread doesn't show this error. VASP repeated three of them in all but RPBE, and was a further 0.05 to 0.36 eV uphill (2% to 13% of the error). In rev-vdW-DF2, 93 differences between them of over 0.3 eV (5.1 on average) were 15% off, and 95% had the right sign. So rev-vdW-DF2 missed our pass mark (0.5 eV and 15%). For 3 that burn two precursors' ligands, the mean absolute error was 5.53 eV (8.9% of the mean size) in rev-vdW-DF2, 4.46 (7.1%) in r²SCAN+rVV10, 5.67 (9.1%) in optB88-vdW and 4.88 (7.8%) in RPBE. So rev-vdW-DF2 missed our pass mark (the same).", "Against 15 barriers of small molecules on Ru, Rh, Ir and NiAl, derived from measurements (three are those of functionals that match molecular beams, one of them RPBE), the mean absolute error was 0.41 eV (46% of the mean size) in rev-vdW-DF2, 0.50 (55%) in r²SCAN+rVV10, 0.35 (39%) in optB88-vdW and 0.16 (18%) in RPBE. On average rev-vdW-DF2 put the 7 from the gas 0.56 eV (77%) too low, the 5 splittings on the surface 0.29 eV (31%) too low and the 3 recombinations 0.28 eV (22%) too high. In rev-vdW-DF2, 29 differences between them of over 0.2 eV (0.87 on average) were 58% off, and 86% had the right sign. So rev-vdW-DF2 missed our pass mark (0.2 eV and 25%, with differences under 50% off and 85% right in sign). RPBE met it. Trends between faces are barely tested. No measured case had a halogen, a precursor or a large ligand, or was on Mo or a silicide.", "Against 9 binding energies of H, O and small molecules on Ru, Rh and Ir, derived from measurements, the mean absolute error was 0.33 eV (29% of the mean size) in rev-vdW-DF2, 0.49 (43%) in r²SCAN+rVV10, 0.33 (29%) in optB88-vdW and 0.29 (25%) in RPBE. In rev-vdW-DF2, all of them were too strong. RPBE's error is mostly that of NH₃ and two alkanes, which it binds too weakly or not at all. In rev-vdW-DF2, 7 differences between them of over 0.2 eV (0.61 on average) were 25% off, and 100% had the right sign. So rev-vdW-DF2 missed our pass mark (0.2 eV and 25%, with differences under 50% off and 85% right in sign). Trends between faces are barely tested. No measured case had a halogen, a precursor or a large ligand, or was on Mo or a compound."], "this_network": {"fragments": 53, "steps": {"with a saddle": 82, "with no saddle on their lowest proposed path": 1, "with an estimated top": 2}, "layers": 11}, "how_steps_are_given": "Each functional's list is the reaction energy and the barrier (electronic, in eV), and log10 of the rate constant per second at 200, 300 and 400 °C. All are for the bare face, and count from reactants that lie apart, so crowding changes them. A rate is the constant times each reactant's coverage, and a landing's is for one site at its dose's pressure. The bonds and the prefactor are rev-vdW-DF2's, and the prefactor goes with the electronic barrier at 300 °C. The lists of fastest steps rank only scissions, chosen transfers and desorption, and not additions or most other reverse steps, which may be faster.", "cycle": {"simulation": "rev-vdW-DF2's at 300 °C", "outcome": "self-limited growth", "its last cycle's balance for each Ir atom, to two figures, without traces but with side reactions, which an endless supply of gas can make huge": "Ir(CH2CHCH2)3(g) + 2 H2O(g) → Ir(s) + 0.93 CH3CHCH2(g) + 1.6 CH2CCH2(g) + 0.81 CO2(g) + 0.15 C2H2(g) + 0.35 CO(g) + 3.4 H2(g)", "route": "One closed route along that cycle's net flows, for one unit of Ir. Others run beside it, so its net reaction needn't be the balance. On balance this route takes up no H2O.", "net": {"reaction": "Ir(CH2CHCH2)3(g) → Ir(s) + 3/2 CH3CHCH2(g) + 3/2 CH2CCH2(g)", "electronic energy, and free energy at 200, 300 and 400 °C with each gas at 1 bar, in eV": {"rev-vdW-DF2": [0.55, -1.4, -1.78, -2.14], "r²SCAN+rVV10": [0.73, -1.22, -1.59, -1.96], "optB88-vdW": [0.48, -1.47, -1.84, -2.21], "RPBE": [0.07, -1.88, -2.26, -2.62]}, "agreement": "The functionals agree on the sign at 300 °C, where they differ by up to 0.67 eV, or 36% of its mean size.", "by_other_methods": {"about": "Enthalpy at 298 K, partly from measurement. The gases and the solid's free atoms are in each method, in Gaussians, with rev-vdW-DF2's vibrations. The atoms condense by their elements' measured enthalpies of sublimation (CRC Handbook, 2000), and a compound forms from its elements in rev-vdW-DF2. It has no spin–orbit coupling, whose lowering of a heavy atom would put deposition further downhill. No rate or simulation uses it. Against the tabulated enthalpies of 12 reductions of gaseous halides and oxides by H₂, the mean absolute error was 0.46 eV (20% of the mean size) in ωB97M-V, 0.55 (23%) in ωB97M(2) and 0.35 (15%) in CCSD(T). So ωB97M-V missed our pass mark (0.5 eV and 15%). On the 26 reactions by which the slabs' methods were checked, the mean absolute error was 0.72 eV (21% of the mean size) in ωB97M-V, 0.85 (25%) in ωB97M(2) and 0.32 (9.4%) in CCSD(T). On the 3 that burn ligands, the mean absolute error was 1.68 eV (2.7% of the mean size) in ωB97M-V, 1.68 (2.7%) in ωB97M(2) and 0.32 (2.1%) in CCSD(T) (on the 1 that gave a value). No scored case had Rh or Ir.", "enthalpy_at_25_°C_eV": {"CCSD(T)": 0.89, "ωB97M-V": 0.56, "ωB97M(2)": 1.5}}}, "doses": [{"dose": "Ir(CH2CHCH2)3", "sum": "Ir(CH2CHCH2)3(g) → Ir(s) + 3/2 CH3CHCH2(g) + 3/2 CH2CCH2(g)", "steps": [{"step": "Ir(CH2CHCH2)3(g) → Ir(CH2CHCH2)3*", "rev-vdW-DF2": [-5.52, 0.0, 3.7, 3.6, 3.6], "r²SCAN+rVV10": [-6.32, 0.0, 3.7, 3.6, 3.6], "optB88-vdW": [-5.32, 0.0, 3.7, 3.6, 3.6], "RPBE": [-2.86, 0.0, 3.7, 3.6, 3.6]}, {"step": "Ir(CH2CHCH2)3* → Ir(CH2CHCH2)2* + CH2CHCH2*", "rev-vdW-DF2": [-1.44, 0.21, 11.0, 11.4, 11.6], "r²SCAN+rVV10": [-1.48, 0.23, 10.7, 11.1, 11.4], "optB88-vdW": [-1.48, 0.19, 11.1, 11.5, 11.7], "RPBE": [-1.72, 0.16, 11.5, 11.8, 12.0], "bonds_at_the_saddle": "Ir–C 2.38 Å", "log10_prefactor": 13.2}, {"step": "Ir(CH2CHCH2)2* → Ir(CH2CHCH2)* + CH2CHCH2*", "rev-vdW-DF2": [-0.7, 0.25, 10.3, 10.7, 11.0], "r²SCAN+rVV10": [-0.77, 0.17, 11.1, 11.4, 11.6], "optB88-vdW": [-0.69, 0.31, 9.7, 10.2, 10.6], "RPBE": [-0.97, 0.27, 10.0, 10.5, 10.9], "bonds_at_the_saddle": "Ir–C 2.45 Å", "log10_prefactor": 12.9}, {"step": "Ir(CH2CHCH2)* → Ir(CH2CHCH)* + H*", "rev-vdW-DF2": [-0.33, 0.49, 9.0, 9.7, 10.2], "r²SCAN+rVV10": [-0.41, 0.44, 9.6, 10.2, 10.6], "optB88-vdW": [-0.26, 0.56, 8.4, 9.2, 9.7], "RPBE": [-0.16, 0.68, 7.1, 8.1, 8.8], "bonds_at_the_saddle": "C–H 1.59 Å", "log10_prefactor": 14.1}, {"step": "Ir(CH2CHCH)* → Ir* + CH2CHCH*", "rev-vdW-DF2": [0.03, 0.76, 4.9, 6.3, 7.3], "r²SCAN+rVV10": [0.01, 0.81, 4.4, 5.9, 6.9], "optB88-vdW": [0.03, 0.74, 5.1, 6.5, 7.5], "RPBE": [0.09, 0.78, 4.7, 6.1, 7.2], "bonds_at_the_saddle": "Ir–C 2.82 Å", "log10_prefactor": 13.0}, {"step": "Ir* → Ir(s)", "reaction_energy_eV": {"rev-vdW-DF2": -0.52, "r²SCAN+rVV10": -0.51, "optB88-vdW": -0.49, "RPBE": -0.47}}, {"step": "CH2CHCH2* → CH2CCH2* + H*", "times": "3/2", "rev-vdW-DF2": [0.14, 0.71, 6.2, 7.2, 8.0], "r²SCAN+rVV10": [0.11, 0.71, 6.1, 7.2, 8.0], "optB88-vdW": [0.2, 0.79, 5.3, 6.6, 7.4], "RPBE": [0.24, 0.81, 5.1, 6.3, 7.3], "bonds_at_the_saddle": "C–H 1.50 Å", "log10_prefactor": 13.5}, {"step": "CH2CHCH* + H* → CH2CHCH2*", "rev-vdW-DF2": [0.09, 0.66, 5.9, 7.2, 8.1], "r²SCAN+rVV10": [0.15, 0.69, 5.6, 6.9, 7.8], "optB88-vdW": [0.02, 0.67, 5.7, 7.0, 7.9], "RPBE": [-0.06, 0.66, 5.9, 7.2, 8.0], "bonds_at_the_saddle": "C–H 1.49 Å", "log10_prefactor": 13.0}, {"step": "CH2CHCH2* + H* → CH3CHCH2*", "times": "3/2", "rev-vdW-DF2": [0.81, 0.98, 2.5, 4.4, 5.7], "r²SCAN+rVV10": [0.98, 1.06, 1.7, 3.7, 5.1], "optB88-vdW": [0.72, 1.0, 2.4, 4.2, 5.5], "RPBE": [0.71, 0.96, 2.8, 4.6, 5.8], "bonds_at_the_saddle": "C–H 1.38 Å", "log10_prefactor": 13.0}, {"step": "CH3CHCH2* → CH3CHCH2(g)", "times": "3/2", "rev-vdW-DF2": [2.0, 2.0, -3.5, 0.1, 2.6], "r²SCAN+rVV10": [2.28, 2.28, -6.4, -2.3, 0.6], "optB88-vdW": [1.96, 1.96, -3.1, 0.5, 2.9], "RPBE": [1.1, 1.1, 6.1, 8.1, 9.4], "log10_prefactor": 17.7}, {"step": "CH2CCH2* → CH2CCH2(g)", "times": "3/2", "rev-vdW-DF2": [3.01, 3.01, -13.2, -7.8, -4.0], "r²SCAN+rVV10": [3.35, 3.35, -16.8, -10.8, -6.5], "optB88-vdW": [2.9, 2.9, -12.0, -6.8, -3.1], "RPBE": [2.08, 2.08, -3.3, 0.4, 2.9], "log10_prefactor": 18.7}]}]}, "competing_reactions": {"fastest_steps_of_each_reactant_and_ligand": {"Ir(CH2CHCH2)3*": [{"step": "Ir(CH2CHCH2)3* → Ir(CH2CHCH2)2(CH2CHCH)* + H*", "rev-vdW-DF2": [-0.81, 0.16, 12.4, 12.6, 12.7], "r²SCAN+rVV10": [-0.82, 0.17, 12.3, 12.5, 12.6], "optB88-vdW": [-0.76, 0.18, 12.2, 12.4, 12.6], "RPBE": [-0.63, 0.16, 12.4, 12.5, 12.7], "bonds_at_the_saddle": "C–H 1.54 Å", "log10_prefactor": 14.0}, {"step": "Ir(CH2CHCH2)3* → Ir(CH2CHCH2)2* + CH2CHCH2*", "values": "as above"}, {"step": "Ir(CH2CHCH2)3* → Ir(CH2CHCH2)2(CH2CCH2)* + H*", "rev-vdW-DF2": [-0.86, 1.22, 1.6, 3.5, 4.9], "r²SCAN+rVV10": [-0.85, 1.19, 1.9, 3.8, 5.1], "optB88-vdW": [-0.81, 1.36, 0.1, 2.3, 3.9], "RPBE": [-0.82, 1.47, -1.1, 1.4, 3.1], "bonds_at_the_saddle": "C–H 1.54 Å", "log10_prefactor": 14.3}, {"step": "Ir(CH2CHCH2)3* → Ir(CH2CHCH2)3(g)", "rev-vdW-DF2": [5.52, 5.52, -39.9, -29.6, -22.4], "r²SCAN+rVV10": [6.32, 6.32, -48.4, -36.6, -28.4], "optB88-vdW": [5.32, 5.32, -37.8, -27.9, -20.9], "RPBE": [2.86, 2.86, -11.6, -6.2, -2.5], "log10_prefactor": 18.9}], "H2O*": [{"step": "H2O* + O* → 2 OH*", "rev-vdW-DF2": [-0.44, 0.33, 9.3, 9.7, 10.0], "r²SCAN+rVV10": [-0.52, 0.4, 8.5, 9.1, 9.4], "optB88-vdW": [-0.45, 0.33, 9.2, 9.6, 9.9], "RPBE": [-0.38, 0.28, 9.8, 10.1, 10.3], "bonds_at_the_saddle": "O–H 1.16 Å, H–O 1.27 Å", "log10_prefactor": 12.6}, {"step": "H2O* → H2O(g)", "rev-vdW-DF2": [0.72, 0.72, 7.8, 9.0, 9.7], "r²SCAN+rVV10": [0.9, 0.9, 5.9, 7.4, 8.4], "optB88-vdW": [0.71, 0.71, 8.0, 9.1, 9.8], "RPBE": [0.29, 0.29, 12.4, 12.8, 13.0], "log10_prefactor": 15.3}, {"step": "H2O* → OH* + H*", "rev-vdW-DF2": [-0.73, 0.62, 7.1, 8.0, 8.5], "r²SCAN+rVV10": [-0.84, 0.68, 6.4, 7.3, 8.0], "optB88-vdW": [-0.72, 0.63, 6.9, 7.8, 8.4], "RPBE": [-0.65, 0.64, 6.8, 7.7, 8.3], "bonds_at_the_saddle": "O–H 1.41 Å", "log10_prefactor": 13.4}], "CH2CHCH2*": [{"step": "CH2CHCH2* → CH2CHCH* + H*", "rev-vdW-DF2": [-0.09, 0.57, 7.5, 8.4, 8.9], "r²SCAN+rVV10": [-0.15, 0.55, 7.8, 8.5, 9.1], "optB88-vdW": [-0.02, 0.65, 6.7, 7.6, 8.3], "RPBE": [0.06, 0.72, 5.9, 7.0, 7.8], "bonds_at_the_saddle": "C–H 1.49 Å", "log10_prefactor": 13.3}, {"step": "CH2CHCH2* → CH2CCH2* + H*", "values": "as above"}]}, "the_precursor_alone": {"about": "One dose and purge of the precursor on the clean face at 400 °C, in rev-vdW-DF2's simulation.", "gases_given_off_less_taken_up_per_nm2": {"C2H2(g)": 240, "H2(g)": 190, "Ir(CH2CHCH2)3(g)": -67, "CH2CCH2(g)": 33, "CH3CHCH2(g)": 1.0}, "left_on_each_nm2": {"C2*": 5.6}, "one_of_its_routes": "Ir(CH2CHCH2)3(g) → Ir(s) + CH2CCH2(g) + 3 C2H2(g) + 5/2 H2(g)", "steps": [{"step": "Ir(CH2CHCH2)3(g) → Ir(CH2CHCH2)3*", "values": "as above"}, {"step": "Ir(CH2CHCH2)3* → Ir(CH2CHCH2)2(CH2CHCH)* + H*", "values": "as above"}, {"step": "Ir(CH2CHCH2)2(CH2CHCH)* → Ir(CH2CHCH2)2* + CH2CHCH*", "rev-vdW-DF2": [-0.72, 0.2, 11.0, 11.4, 11.7], "r²SCAN+rVV10": [-0.81, 0.2, 11.0, 11.4, 11.7], "optB88-vdW": [-0.75, 0.18, 11.2, 11.6, 11.8], "RPBE": [-1.04, 0.14, 11.6, 11.9, 12.1], "bonds_at_the_saddle": "Ir–C 2.62 Å", "log10_prefactor": 13.2}, {"step": "Ir(CH2CHCH2)2* → Ir(CH2CHCH2)* + CH2CHCH2*", "values": "as above"}, {"step": "Ir(CH2CHCH2)* → Ir(CH2CHCH)* + H*", "values": "as above"}, {"step": "Ir(CH2CHCH)* → Ir* + CH2CHCH*", "values": "as above"}, {"step": "CH2CHCH2* → CH2CCH2* + H*", "values": "as above"}, {"step": "CH2CHCH* → CH2CHC* + H*", "times": "2", "rev-vdW-DF2": [-0.29, 0.87, 5.2, 6.6, 7.6], "r²SCAN+rVV10": [-0.41, 0.84, 5.5, 6.8, 7.8], "optB88-vdW": [-0.14, 0.98, 4.0, 5.6, 6.8], "RPBE": [-0.08, 0.97, 4.1, 5.7, 6.8], "bonds_at_the_saddle": "C–H 1.45 Å", "log10_prefactor": 14.2}, {"step": "CH2CCH2* → CH2CCH2(g)", "values": "as above"}, {"step": "CH2CHC* → CHCHC* + H*", "rev-vdW-DF2": [-0.61, 0.2, 11.9, 12.1, 12.3], "r²SCAN+rVV10": [-0.76, 0.12, 12.8, 12.9, 12.9], "optB88-vdW": [-0.56, 0.27, 11.2, 11.6, 11.8], "RPBE": [-0.57, 0.24, 11.5, 11.8, 12.0], "bonds_at_the_saddle": "C–H 1.44 Å", "log10_prefactor": 13.9}, {"step": "CH2CHC* → CH2CC* + H*", "rev-vdW-DF2": [-0.38, 0.42, 9.7, 10.3, 10.8], "r²SCAN+rVV10": [-0.5, 0.38, 10.2, 10.7, 11.1], "optB88-vdW": [-0.31, 0.49, 9.0, 9.8, 10.3], "RPBE": [-0.38, 0.43, 9.7, 10.3, 10.7], "bonds_at_the_saddle": "C–H 1.50 Å", "log10_prefactor": 14.1}, {"step": "CHCHC* → CHC* + CH*", "rev-vdW-DF2": [-0.16, 1.4, -1.1, 1.4, 3.2], "r²SCAN+rVV10": [-0.22, 1.37, -0.8, 1.6, 3.4], "optB88-vdW": [-0.1, 1.43, -1.5, 1.1, 2.9], "RPBE": [-0.15, 1.45, -1.6, 1.0, 2.8], "bonds_at_the_saddle": "C–C 2.07 Å", "log10_prefactor": 13.7}, {"step": "CH2CC* → CHCC* + H*", "rev-vdW-DF2": [0.33, 1.15, 2.6, 4.5, 5.9], "r²SCAN+rVV10": [0.26, 1.12, 2.9, 4.8, 6.1], "optB88-vdW": [0.41, 1.24, 1.6, 3.7, 5.2], "RPBE": [0.39, 1.21, 1.9, 4.0, 5.4], "bonds_at_the_saddle": "C–H 1.47 Å", "log10_prefactor": 14.6}, {"step": "CHCC* → CHC* + C*", "rev-vdW-DF2": [-0.69, 1.08, 1.4, 3.4, 4.8], "r²SCAN+rVV10": [-0.83, 1.05, 1.8, 3.7, 5.0], "optB88-vdW": [-0.66, 1.13, 0.9, 3.0, 4.4], "RPBE": [-0.62, 1.25, -0.3, 1.9, 3.5], "bonds_at_the_saddle": "C–C 2.10 Å", "log10_prefactor": 12.9}, {"step": "CH* + C* → CHC*", "rev-vdW-DF2": [-0.23, 1.12, 1.4, 3.5, 4.9], "r²SCAN+rVV10": [-0.16, 1.18, 0.8, 3.0, 4.5], "optB88-vdW": [-0.19, 1.12, 1.4, 3.4, 4.9], "RPBE": [-0.15, 1.17, 0.9, 3.0, 4.5], "bonds_at_the_saddle": "C–C 2.28 Å", "log10_prefactor": 13.3}, {"step": "CHC* + H* → C2H2*", "times": "3", "rev-vdW-DF2": [0.36, 0.86, 3.9, 5.5, 6.6], "r²SCAN+rVV10": [0.43, 0.92, 3.3, 5.0, 6.2], "optB88-vdW": [0.29, 0.86, 3.9, 5.5, 6.6], "RPBE": [0.38, 0.87, 3.8, 5.4, 6.6], "bonds_at_the_saddle": "C–H 1.50 Å", "log10_prefactor": 13.1}, {"step": "C2H2* → C2H2(g)", "times": "3", "rev-vdW-DF2": [3.42, 3.42, -18.4, -12.2, -7.8], "r²SCAN+rVV10": [3.82, 3.82, -22.6, -15.7, -10.8], "optB88-vdW": [3.21, 3.21, -16.2, -10.4, -6.3], "RPBE": [2.56, 2.56, -9.3, -4.6, -1.4], "log10_prefactor": 17.9}, {"step": "2 H* → H2*, with no saddle by assumption", "times": "5/2", "note": "Many starts of H2* fell apart as they relaxed on the learned potential PET-MAD, so the simulation lets it split and rejoin with no saddle, beside any path that has one. DFT didn't test that.", "reaction_energy_eV": {"rev-vdW-DF2": 1.48, "r²SCAN+rVV10": 1.76, "optB88-vdW": 1.35, "RPBE": 1.31}}, {"step": "H2* → H2(g)", "times": "5/2", "rev-vdW-DF2": [0.06, 0.06, 11.6, 11.6, 11.5], "r²SCAN+rVV10": [0.07, 0.07, 11.5, 11.5, 11.4], "optB88-vdW": [0.07, 0.07, 11.4, 11.4, 11.4], "RPBE": [-0.02, 0.0, 12.4, 12.2, 12.1], "log10_prefactor": 12.1}, {"step": "Ir* → Ir(s)", "values": "as above"}]}, "by_thermodynamics": {"about": "Each reactant's most favourable overall reaction by itself or with the film, whatever its rate, among the calculated solids and this network's gases, by rev-vdW-DF2's free energy at 300 °C.", "Ir(CH2CHCH2)3": {"reaction": "Ir(CH2CHCH2)3(g) → Ir(s) + 21/4 C(s) + 15/4 CH4(g)", "electronic energy, and free energy at 200, 300 and 400 °C with each gas at 1 bar, in eV": {"rev-vdW-DF2": [-5.59, -7.32, -7.64, -7.96], "r²SCAN+rVV10": [-5.74, -7.47, -7.79, -8.11], "optB88-vdW": [-5.63, -7.36, -7.69, -8.0], "RPBE": [-5.03, -6.76, -7.09, -7.4]}, "agreement": "The functionals agree on the sign at 300 °C, where they differ by up to 0.70 eV, or 9% of its mean size."}, "H2O": "none"}, "decomposition_in_the_gas": {"method": "Single points in Gaussian bases in our DFT code, on PBE0-D3(BJ) structures, for the single steps that a search with the learned potential OrbMol-v2 found likeliest. Saddles have transition-state theory's rates, and bonds that break without one a ceiling, from rejoining at every collision. The rates are for 10 Pa of the vapour in 100 Pa of N2, and are forward ones alone, so less is lost where the products rejoin. Surfaces, chains and routes of several steps aren't counted, and can be far faster. Against 5 measured rates of silanes' and aluminium alkyls' eliminations at high pressure, the rates were off by a mean factor of 18.1 in ωB97M-V, 19.8 in PBE0-D3(BJ) and 86.0 in r²SCAN-D4. As free-energy barriers, in ωB97M-V, 8 differences between them of over 0.2 eV (0.68 on average) were 29% off, and 100% had the right sign. So ωB97M-V missed our pass mark (tenfold, with differences under 50% off and 85% right in sign). No transition metal's rate was checked, nor the slowing at low pressure. These rates aren't in the simulation.", "Ir(CH2CHCH2)3": {"no_result": "It isn't given here."}, "H2O": {"fastest_at_400_°C": "H2O → OH + H", "log10 of a ceiling on the calculated channels' forward rate per second at 200, 300 and 400 °C": {"ωB97M-V": [-45.4, -36.0, -29.4], "PBE0-D3(BJ)": [-44.1, -35.0, -28.5], "r²SCAN-D4": [-44.1, -34.9, -28.5], "ωB97M(2)": [-45.7, -36.3, -29.6], "CCSD(T)": [-45.7, -36.3, -29.6]}}}}, "simulated_growth": {"about": "Simulated every 25 °C. Growth is the metal's atoms a nm² in the last cycle, and counts from 0.15. It's unlimited, as in chemical vapour deposition, if it's over 30 or if a dose of the precursor by itself still deposits over a quarter as much after 200 to 1,900 s of it, on the shared steps, which lack any traps or routes that this cycle's add. That deposit may then still be changing, by tenfold or more. What one reactant deposits otherwise is named at about that share, and etching is a net loss of the metal. Such rates assume an endless supply of gas. Self-limited growth needn't be saturated, since the cycle may clear the residues that stop a reactant by itself. A window is where growth is self-limited, the metal's share of the deposit is within 9 at.% of the film's, the precursor doesn't go on depositing with its residues, and no foreign solid is named. One is named only if it's favoured at the end of every dose (in unlimited growth, of the precursor's), among the elements and the incomplete set of compounds, nearly all binary, that were calculated. The face also has to hold over one atom a nm² of each of its foreign elements, even if only in whole ligands, so a solid may be favoured within a window too. Of several, the one that gains most for each of its atoms is named, though another may be more stable. All four functionals put every checked deposition from a halide, a carbonyl or RuO4 too far uphill, by about half of its enthalpy's mean size, so a lack of growth, or etching, may be false even where they agree.", "doubt": "In the model all sites are alike, and each fragment and top has the best place that was found, so on this face every site can act as the step's edge, and the terraces have no paths of their own. As the precursor lands, a ligand already lets go of much of its hold on the metal, so its binding includes that, and its first barriers aren't those of the whole molecule. Whether a search finds such a form is partly chance, and can make similar precursors' binding differ by over 2 eV. The precursor's carbon has no sink in the model's main runs, so any that stays shuts the face, and limits the growth by assumption. A lack of deposition by the precursor alone, or a window's upper end, is therefore no sign that it's stable. In the other limit, if its carbon can also become graphite with no barrier, which may be too easy, the precursor alone first goes on depositing at 50 °C in rev-vdW-DF2. Only bare C atoms and chains become graphite, so any other fragments can jam the face, and delay that by over 100 K. Growth counts as self-limited at 275 to 300 °C in rev-vdW-DF2; 350 °C in r²SCAN+rVV10; 275 to 300 °C in optB88-vdW, though it's unlimited at a lower temperature. Only thresholds tell the two apart, so it may still rise in step with the dose. Whether rev-vdW-DF2 has a window rests on which adsorbates are assumed to crowd each other.", "rev-vdW-DF2": {"outcomes": {"50 to 225 °C": "no growth of Ir, with solid C favoured", "250 °C": "unlimited growth, with solid C favoured", "275 °C": "self-limited growth, with solid C favoured", "300 °C": "self-limited growth", "325 to 650 °C": "unlimited growth, with solid C favoured"}, "°C": [100, 150, 200, 250, 300, 350, 400], "Ir in a cycle": [0, 0, 0, 0.2, 13, 10, 67], "Ir from the precursor alone, with no sink for its carbon": [45, 0, 0, 0.055, 1.6, 8.5, 66], "Ir from the precursor alone, if its residues can form solids, and its carbon graphite, with no barrier": [45, 0, 0, 0.052, 13, 11, 72], "still_changing_in_the_last_cycle": "50 °C", "earlier_cycles_that_did_grow_where_the_last_doesn't,_if_ten_or_more": {"50 °C": 36, "75 °C": 14}, "C left in broken ligands by its first dose": [9.6, 9.9, 16, 16, 13, 11, 11], "at_225_°C_where_the_cycles_give_no_growth": {"left_on_each_nm2": {"CHCHC*": 5.3, "O*": 3.4, "H*": 0.21, "CHCC*": 0.081}, "most_limiting_step": "CHCHC* → CHC* + CH*, in the dose and purge of H2O. Its barrier on the bare face is 1.40 eV. Made ten times faster both ways, it raises the growth a few cycles later from 0.024 to 0.32, the most of 23 tried that pile up no residue. Over the last 20 of 200 more cycles the mean growth is 0.32 with that haste, and 0.024 without."}}, "r²SCAN+rVV10": {"outcomes": {"50 to 75 °C": "unlimited growth, with solid C favoured", "100 to 200 °C": "no growth of Ir, with solid C favoured", "225 to 325 °C": "unlimited growth, with solid C favoured", "350 °C": "self-limited growth", "375 to 650 °C": "unlimited growth, with solid C favoured"}, "°C": [100, 150, 200, 250, 300, 350, 400], "Ir in a cycle": [0, 0, 0, 30000, 510, 18, 33], "Ir from the precursor alone, with no sink for its carbon": [13, 340, 3900, 0.0067, 0.67, 4.2, 29], "Ir from the precursor alone, if its residues can form solids, and its carbon graphite, with no barrier": [13, 340, 3900, 0.55, 1100, 22, 53], "still_changing_in_the_last_cycle": "75 °C", "C left in broken ligands by its first dose": [10, 10, 10, 11, 16, 13, 13]}, "optB88-vdW": {"outcomes": {"50 to 75 °C": "unlimited growth, with solid C favoured", "100 to 250 °C": "no growth of Ir, with solid C favoured", "275 °C": "self-limited growth, with solid C favoured", "300 °C": "self-limited growth", "325 to 650 °C": "unlimited growth, with solid C favoured"}, "°C": [100, 150, 200, 250, 300, 350, 400], "Ir in a cycle": [0.01, 0, 0, 0.14, 27, 10, 45], "Ir from the precursor alone, with no sink for its carbon": [0.028, 0, 0, 0.026, 2.8, 12, 46], "Ir from the precursor alone, if its residues can form solids, and its carbon graphite, with no barrier": [0.028, 0, 0, 0.026, 9.3, 11, 44], "still_changing_in_the_last_cycle": "75 to 100 °C", "earlier_cycles_that_did_grow_where_the_last_doesn't,_if_ten_or_more": {"100 °C": 64, "125 °C": 29}, "C left in broken ligands by its first dose": [9.1, 9.0, 15, 16, 13, 11, 11]}, "RPBE": {"outcomes": {"50 to 225 °C": "no growth of Ir, with solid C favoured", "250 to 275 °C": "self-limited growth, with solid C favoured", "300 to 650 °C": "unlimited growth, with solid C favoured"}, "°C": [100, 150, 200, 250, 300, 350, 400], "Ir in a cycle": [0, 0, 0.018, 2.0, 6.5, 8.0, 11], "Ir from the precursor alone, with no sink for its carbon": [0, 0, 0, 0.21, 1.9, 6.4, 9.0], "Ir from the precursor alone, if its residues can form solids, and its carbon graphite, with no barrier": [0, 0, 0, 0.25, 4.7, 13, 70], "earlier_cycles_that_did_grow_where_the_last_doesn't,_if_ten_or_more": {"50 °C": 12, "75 °C": 18, "100 °C": 10}, "C left in broken ligands by its first dose": [8.2, 9.7, 9.9, 9.7, 9.6, 10, 11], "at_225_°C_where_the_cycles_give_no_growth": {"left_on_each_nm2": {"O*": 3.5, "CHCHC*": 2.8, "CHCC*": 0.23}, "most_limiting_step": "CHCHC* → CHC* + CH*, in the dose and purge of H2O. Its barrier on the bare face is 1.45 eV. Made ten times faster both ways, it raises the growth a few cycles later from 0.14 to 1.6, the most of 27 tried that pile up no residue. Over the last 20 of 200 more cycles the mean growth is 1.6 with that haste, and 0.14 without."}}, "rev-vdW-DF2, if every adsorbate crowds every other": {"50 to 650 °C": "unlimited growth, with solid C favoured"}}, "one_simulated_cycle": {"about": "Cycle 3 of rev-vdW-DF2's simulation at 300 °C, on each nm². Only the largest amounts are given.", "doses": [{"dose": "Ir(CH2CHCH2)3", "gases_given_off_less_taken_up": {"CH2CCH2(g)": 20, "H2(g)": 13, "Ir(CH2CHCH2)3(g)": -13, "CH3CHCH2(g)": 12, "H2O(g)": 2.0, "C2H2(g)": 1.9, "CO(g)": 1.6}, "left_after_its_purge": {"C2*": 2.8, "CHCHC*": 2.3, "O*": 0.7, "H*": 0.32, "CHC*": 0.23, "CHCC*": 0.09}}, {"dose": "H2O", "gases_given_off_less_taken_up": {"H2(g)": 30, "H2O(g)": -27, "CO2(g)": 10, "CO(g)": 2.9, "C2H2(g)": 0.048}, "left_after_its_purge": {"O*": 4.4}}]}, "simulated_window_up_to_400_°C": {"rev-vdW-DF2": "300 °C", "r²SCAN+rVV10": "350 °C", "optB88-vdW": "300 °C", "RPBE": "none", "agreement": "The functionals disagree on whether there is one.", "rev-vdW-DF2, if every adsorbate crowds every other": "none", "what the precursor's own deposition leaves of each window if its carbon can also become graphite with no barrier": {"rev-vdW-DF2": "none", "r²SCAN+rVV10": "none", "optB88-vdW": "none"}, "caveat": "Within rev-vdW-DF2's window, a long dose of the precursor by itself favours solid C. It might go on decomposing on that solid, which the model can't show, so a real window may end far lower.", "solids_within_a_cycle": "At 300 °C rev-vdW-DF2 favours solid C after Ir(CH2CHCH2)3, by 1.23 eV an atom. The model keeps such atoms on top, for another dose to remove, so a real film may be less pure, or that solid.", "self-limited growth, without the window's other conditions": {"rev-vdW-DF2": "275 to 300 °C", "r²SCAN+rVV10": "350 °C", "optB88-vdW": "275 to 300 °C", "RPBE": "250 to 275 °C"}}}